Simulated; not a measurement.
{"formula": "Cs3As5O9", "space_group": "P31m", "property": "surface energy and band edges", "of": {"face": "(2 0 -2 1)", "terminations": ["O, with O at 0.26 Å and Cs at 0.44 Å beneath it as cut", "O, with As at 0.21 Å and CsO2 at 1.01 Å beneath it as cut"]}, "method": {"name": "r²SCAN on a slab", "program": "dft"}, "notes": ["The cut parts a slightly buckled plane of atoms, and a face that ends in the whole plane can have very different values.", "The cut breaks 9.0 Cs–O (3.04 to 3.39 Å), 2.5 As–O (1.79 to 1.86 Å) and 2.5 Cs–As (3.94 Å) bonds per nm², for the two new faces together.", "The slab's two sides differ, so its energy and stress are their means, and any pair of numbers is in the order of the terminations.", "The slab is bare and stoichiometric. A learned potential (PET-OMat) chose its cut.", "The remaining notes are on the crystal's structure and ground state.", "The gap in r²SCAN is typically 20 to 30% too narrow, by our tests."], "caution": "Some of these results are doubtful; see the notes after them.", "values": {"mean_surface_energy_J_per_m2": null, "ionisation_energy_eV": null, "electron_affinity_eV": null}, "structure": {"cell": {"a": 8.586, "c": 6.039}, "sites": [["Cs", "3c", 0.3703, 0, 0], ["As", "2b", "1/3", "2/3", 0.473], ["As", "3c", 0.7385, 0, 0.5046], ["O", "3c", 0.6822, 0, 0.2386], ["O", "6d", 0.1839, 0.7123, 0.629]], "relaxed_in": "r²SCAN", "starting_structure": "a measured one from the Crystallography Open Database", "slab": {"atoms": 102, "thickness_A": 19.0, "surface_cell": {"a": 8.59, "b": 14.82, "gamma": 73.2}}}, "ground_state": {"method": "r²SCAN", "program": "dft", "energy_above_hull_meV_per_atom": 0, "magnetic_order": "none"}, "notes_on_the_results": {"notes": ["Those differ slightly, which adds to the error of any difference between the runs, and can by itself fail a check.", "As cut, the slab has an electric field inside, from a polar cut or from charge that passes between its sides, and it wasn't relaxed. Another termination of this face needn't have one. Such a field tilts a slab's levels, and makes its energy depend on its thickness. So its figures are unreliable, and none is given as a value."], "on_the_method": {"known_error": "None applies, since it gives no value."}}, "run_times": {"this_property": ["The learned potential PET-OMat, first guess at the structure, which DFT may not use (17 atoms): 13 s on 4 vCPUs (AMD EPYC).", "The learned potential PET-OMat, screening and relaxations of candidate slabs, 5 runs (at most 128 atoms): from 2.2 min (1 face) to 12 min (13 faces) on 16 vCPUs, summing to 31 min.", "r²SCAN single point, 15 runs: from 15 s (34 atoms, 24 k-points) to 11 min (170 atoms, 20 k-points, cell with vacuum) on 16 vCPUs (AMD EPYC), summing to 40 min.", "r²SCAN single point, 6 runs: from 20 s (17 atoms, 36 k-points) to 39 s (34 atoms, 16 k-points) on 4 vCPUs (AMD EPYC), summing to 2.8 min.", "r²SCAN relaxation in a fixed cell, 3 runs (cell with vacuum): from 71 s (51 atoms, 6 k-points, 9 steps) to 84 s (85 atoms, 6 k-points, 9 steps) on 16 vCPUs (AMD EPYC), summing to 3.9 min.", "r²SCAN single point (102 atoms, 6 k-points, cell with vacuum): 6.6 min on 16 vCPUs (AMD EPYC).", "r²SCAN single point (102 atoms, 28 k-points, cell with vacuum): 13 min on 32 vCPUs (AMD EPYC).", "r²SCAN single point with band energies (85 atoms, 8 k-points, bands at 14 k-points, cell with vacuum): 2.2 min on 16 vCPUs (AMD EPYC).", "r²SCAN single point with band energies, 2 runs (17 atoms, bands at 1 k-point): 10 s (12 k-points) and 11 s (24 k-points) on 4 vCPUs (AMD EPYC).", "HSE06 single point with band energies (17 atoms, 12 k-points, bands at 1 k-point): 13 s on 16 vCPUs (AMD EPYC).", "HSE06 single point (51 atoms, 2 k-points, cell with vacuum): 45 s on 16 vCPUs (AMD EPYC).", "Together these used 30 vCPU-hours.", "These runs were for 6 cuts of its faces together."]}}